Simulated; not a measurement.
{"formula": "Zr2RhZn3", "space_group": "R-3m", "property": "magnetic moments under pressure", "method": {"name": "r²SCAN, from cells of slightly less and more volume with the shape and atoms relaxed, at 0 K", "program": "dft", "known_error": "In our tests of r²SCAN on three strongly magnetic metals, the net moment's fall with pressure was within 12% of the measured one in two of them, but three times too small in YFe₂, and in 29 crystals whose d ln m/d ln V was 1 or more, another meta-GGA found no magnetic order in half, and typically differed by a factor of two in the rest."}, "notes": ["The remaining notes are on the crystal's structure and ground state.", "r²SCAN can give a metal moments that are too large, or that the real one lacks, and can choose the wrong order."], "structure": {"cell": {"a": 5.15, "c": 12.825}, "sites": [["Zr", "6c", 0, 0, 0.3742], ["Rh", "3a", 0, 0, 0], ["Zn", "9d", 0.5, 0, 0.5]], "relaxed_in": "r²SCAN", "starting_structure": "a calculated one from the Alexandria database"}, "values": {"log_moment_slope_with_log_volume": 2.39, "hydrostatic_bulk_modulus_GPa": 134}, "ground_state": {"method": "r²SCAN", "program": "dft", "energy_above_hull_meV_per_atom": 94, "magnetic_order": "ferromagnetic"}, "notes_on_the_results": {"notes": ["With 2% less and more volume (steps of 0.02 in ln V), and the shape and atoms relaxed, in the same magnetic order, the pressure changes by +2.80 and −2.56 GPa, which is a bulk modulus of 134 GPa. Each 1% of volume changes a by 0.34% and c by 0.31%.", "The integral of the spin density's size, which is 0.28 μB per atom, changes by −4.65% when squeezed and by +4.92% when stretched, so d ln m/d ln V is 2.39. The net moment changes by −0.081 and +0.087 μB per formula unit."]}, "run_times": {"this_property": ["r²SCAN relaxation in a fixed cell, 5 runs (6 atoms, 1,024 k-points, spin-polarised): from 11 s (1 step) to 26 s (3 steps) on 16 vCPUs (Intel Xeon), summing to 1.7 min."]}}